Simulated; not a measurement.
{"formula": "Cs2CaCrI6", "space_group": "C2/m", "property": "band gap", "method": {"name": "HSE06, without phonons or spin–orbit coupling, but for the values that name the coupling", "program": "dft", "known_error": "In our tests on 44 magnetic insulators of 3d metals, HSE06 missed the measured gap, mostly an edge of absorption, by 0.7 eV on average, and was usually too wide."}, "notes": ["Whether the gap is direct is judged in the zone of the magnetic cell, which is twice as large as the crystal's primitive cell and folds its bands.", "That is with the moments along c, and is only an estimate, since a magnet's band edges may be other states in the two methods.", "The remaining notes are on the crystal's structure and ground state.", "r²SCAN+U+rVV10 can choose the wrong magnetic order, or give one to a crystal that really has none.", "With a U, an order of the d orbitals can distort a crystal far more than it really does."], "caution": "The crystal's structure or ground state is in some doubt; see the notes after the results.", "structure": {"cell": {"a": 14.348, "b": 8.091, "c": 7.286, "beta": 94.18}, "sites": [["Cs", "4i", 0.3269, 0, 0.2644], ["Ca", "2a", 0, 0, 0], ["Cr", "2c", 0, 0, 0.5], ["I", "4i", 0.1781, 0, 0.7901], ["I", "8j", 0.0804, 0.2466, 0.2935]], "relaxed_in": "r²SCAN+U+rVV10 (U = 1 eV on Cr)", "starting_structure": "a calculated one from the Alexandria database"}, "values": {"band_gap_eV": 2.36, "gap_type": "indirect", "least_direct_gap_eV": 2.45, "band_gap_with_spin_orbit_eV": 2.33, "sizes_of_the_largest_moments_within_atomic_spheres_μB": {"Cr": 3.73}}, "ground_state": {"method": "r²SCAN+U+rVV10", "program": "dft", "energy_above_hull_meV_per_atom": 12, "band_gap_eV": 1.06, "band_gap_with_spin_orbit_eV": 1.03, "magnetic_order": "antiferromagnetic", "kind_of_order_is_decided_in_this_method": false}, "notes_on_the_results": {"notes": ["The gap with spin–orbit coupling is HSE06's, less the 0.03 eV that the coupling takes from the gap in r²SCAN+U+rVV10 on this structure.", "The remaining notes are on the crystal's structure and ground state.", "The crystal's relaxation began in space group P-3m1 with 10 atoms in the primitive cell, and didn't keep that symmetry.", "The magnetic order is undecided, since the lowest states are too close to rank with confidence."]}, "run_times": {"this_property": ["HSE06 single point with band energies (20 atoms, 15 k-points, bands at 7 k-points, spin-polarised): 1.8 min on 32 vCPUs (Intel Xeon)."]}}